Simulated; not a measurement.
{"formula": "Sr2Ir3Sb4", "space_group": "Fmmm", "property": "relaxed structure and formation energy", "method": {"name": "r²SCAN", "program": "our DFT code", "known_error": "On compounds other than oxides and halides in our tests, it missed measured formation enthalpies by 0.06 eV per atom and volumes by 1.6% on average. Its competing phases and elements may have used any of our builds. Put on one zero, their energies agreed within 0.13 meV per atom in nine of ten, but about one magnetic run in fifty ended in another state."}, "notes": ["A learned potential took the relaxation's first steps, and DFT finished it. No distortion of lower symmetry was looked for, except any that an order of spins or orbitals brings, so the crystal may be unstable against one.", "The values with spin–orbit coupling rest on a further run, with no atom moved. All the others leave it out. In our tests on six compounds, our DFT code and VASP differed by 0.01 eV per atom on average in the coupling's effect on the formation energy.", "The hull is built from a list of measured and predicted phases of these elements, in the same method. Most of those were relaxed by a learned potential and then loosely by DFT, which in a few left the potential's cell as it was.", "In our tests the cohesive energies of 22 transition metals missed by 0.4 eV per atom on average, and a compound carries its elements' errors in proportion.", "The states at the Fermi level are averaged over about 0.1 eV.", "A label such as Ir1 counts that element's sites, in the structure's order.", "The formation energy is relative to fcc Sr (ferromagnetic in r²SCAN, unlike the real metal; the moments lower that metal by about 8 meV per Sr atom), fcc Ir and rhombohedral Sb.", "Our list of phases has no other structure of this formula, so none was compared."], "structure": {"cell": {"a": 5.964, "b": 10.538, "c": 13.769}, "sites": [["Sr", "8i", 0, 0, 0.3731], ["Ir", "4a", 0, 0, 0], ["Ir", "8e", 0.25, 0.25, 0], ["Sb", "16m", 0, 0.1608, 0.1459]], "relaxed_in": "r²SCAN", "before_relaxation": {"source": "a calculated one from the Alexandria database", "space_group": "Fmmm", "cell": {"a": 5.973, "b": 10.571, "c": 13.798}, "sites": [["Sr", "8i", 0, 0, 0.374], ["Ir", "4a", 0, 0, 0], ["Ir", "8e", 0.25, 0.25, 0], ["Sb", "16m", 0, 0.1607, 0.148]]}}, "values": {"formation_energy_eV_per_atom": -0.545, "energy_above_hull_meV_per_atom": 129, "cohesive_energy_eV_per_atom": 4.45, "band_gap_eV": 0.0, "states_at_fermi_level_per_eV_per_atom": 0.55, "unenhanced_sommerfeld_coefficient_mJ_per_K2_per_mol_of_atoms": 1.3, "density_g_per_cm3": 9.51, "volume_Å3_per_atom": 24.04, "magnetic_order": "none", "formation_energy_with_spin_orbit_eV_per_atom": -0.53, "band_gap_with_spin_orbit_eV": 0.0, "states_at_fermi_level_with_spin_orbit_per_eV_per_atom": 0.59, "dimensions_of_bonding": 3, "is_polar": false, "nearest_neighbours_Å": {"Ir–Sb": 2.63, "Sr–Sb": 3.44}, "neighbours": {"Sr": "8 Sb (4 at 3.44, 2 at 3.56 and 2 at 3.58 Å), 6 Ir (2 at 3.46 and 4 at 3.49 Å) and 1 Sr at 3.49 Å", "Ir1": "4 Sb at 2.63 Å, 4 Ir at 3.03 Å and 4 Sr at 3.46 Å", "Ir2": "4 Sb at 2.67 Å, 4 Ir (2 at 2.98 and 2 at 3.03 Å) and 4 Sr at 3.49 Å", "Sb": "3 Ir (1 at 2.63 and 2 at 2.67 Å), 4 Sb (1 at 3.39, 1 at 3.43 and 2 at 3.53 Å) and 4 Sr (2 at 3.44, 1 at 3.56 and 1 at 3.58 Å)"}, "lowest_mixture_of_other_formulas": [{"formula": "IrSb2", "space_group": "P2_1/c", "share_of_atoms": 0.4, "formation_energy_eV_per_atom": -0.434, "structure_is_from": "the Materials Project"}, {"formula": "Sr5Sb4", "space_group": "Cmce", "share_of_atoms": 0.4, "formation_energy_eV_per_atom": -1.251, "structure_is_by_analogy": true}, {"formula": "Ir", "share_of_atoms": 0.2}], "energy_above_that_mixture_meV_per_atom": 129}, "notes_on_the_results": {"notes": ["No lower state came from starting with parallel or opposed spins."]}, "run_times": {"relaxation_and_ground_state": ["The learned potential PET-MAD, first guess at the structure, which DFT may not use (9 atoms): 11 s on 4 vCPUs (Intel Xeon).", "Our DFT code, r²SCAN single point, 7 runs (9 atoms): from 11 s (160 k-points, light settings) to 28 s (480 k-points) on 4 vCPUs (AMD EPYC), summing to 2.1 min.", "Our DFT code, r²SCAN single point, 4 runs (spin-polarised, light settings): from 12 s (9 atoms, 160 k-points) to 12 s (18 atoms, 80 k-points) on 16 vCPUs (AMD EPYC), summing to 48 s.", "Our DFT code, r²SCAN relaxation (9 atoms, 240 k-points, 6 steps): 14 s on 16 vCPUs (AMD EPYC).", "Our DFT code, r²SCAN single point with band energies (9 atoms, 240 k-points, bands at 195 k-points): 15 s on 16 vCPUs (AMD EPYC).", "Our DFT code, r²SCAN single point with density of states (9 atoms, 5×5×5 k-mesh, 10×10×10 k-mesh for the density of states): 10 s on 16 vCPUs (AMD EPYC).", "Our DFT code, r²SCAN+SOC single point with density of states (9 atoms, 5×5×5 k-mesh, 10×10×10 k-mesh for the density of states): 40 s on 16 vCPUs (AMD EPYC).", "Together these used 43 vCPU-minutes."]}}